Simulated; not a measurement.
{"property": "hyperfine couplings of a paramagnetic defect, as ESR and ENDOR would see them", "host": "monoclinic HfO₂", "formula": "HfO2", "defect": "Hg on a site of Hf", "symbol": "Hg_Hf", "charge": -1, "spin_S": "1/2", "method": "Every coupling is calculated by DFT, and not measured, in the plane-wave PAW program VASP 6.6.1 (a patched build), with the tensors as in Szász, Hornos, Marsman and Gali (Phys. Rev. B 88, 075202). Each is under its method's name: the screened hybrid HSE06; DD-PBE0, an unscreened hybrid with a share of 1/ε∞ = 0.22 of exact exchange (with ε∞ from r²SCAN in our DFT code); the meta-GGA r²SCAN; or the GGA PBEsol. With less exact exchange a trapped carrier tends to spread further. The cell has 144 sites, on r²SCAN's lattice from our DFT code, with the Γ point alone, a cutoff of 400 eV and the PAW files Hf_sv, Hg and O. The starting structure and the spin came from an earlier search over sites, shapes and spins, in r²SCAN and HSE06 in our DFT code. HSE06 relaxed it at that spin, aiming at forces under 0.05 eV/Å. Each method was then made self-consistent at that one structure and spin, from HSE06's orbitals. The contact term includes VASP's perturbative term for the core's polarisation at O, which VASP finds with a GGA's potential in every method. It leaves out the frozen core's polarisation at Hf and Hg. No quadrupole coupling is given for Hf, as the field gradient there depends too much on the PAW file or on spin–orbit coupling. The calculation is scalar-relativistic, with no spin–orbit coupling, and so has no g shift and no orbital term. It has no vibrations either. Nuclear spins, moments and abundances are from EasySpin's table, after Stone (IAEA INDC(NDS)-0658 and 0650).", "lab_check": "For nuclei other than transition-metal guests' own, the method passed its check against 73 measured couplings of 45 centres: HSE06's median error in a coupling's size was 7%, with 65 within 30%. DD-PBE0's was 7%, r²SCAN's 10% and PBEsol's 19%. HSE06's median error in 16 measured quadrupole couplings' sizes was 8%, and 58 of 71 centres had the point group of their source's model. Signs weren't checked, and many of the measured values were read from abstracts or from others' tables. Another 8 measured centres have no finished calculation.", "known_error": "In tests in HSE06 on a few centres, the largest coupling of the atom with the most spin changed by up to 7% in a cell twice as large (5 centres, in SiC, AlN, Si₃N₄ and HfO₂), by up to 3% with a higher cutoff and finer grids (9 centres), and by under 1% when relaxed further (10). In the first two of those tests, weaker couplings changed by up to 11% and 6%. All of those were at the Γ point. For five more centres in smaller cells of InGaZnO₄, In₂O₃ and ZnO, three of them at a mean-value point, the higher cutoff and finer grids changed none by over 4%. In narrower gaps the spin reaches further, and the errors are larger: for Se⁺ in Si, in PBEsol, 512 sites on a mesh changed the nearest Si's coupling by about 20%, and a weaker one by over a factor of two. Each PAW file was tested on a few small radicals or free ions, against all-electron X2C in PySCF in the same functional, with the coupling's operator by our own code. Each isotope below has VASP's error in a for the worst test with s-like spin, and for the worst with pure p or d spin, whose a comes from polarisation alone, where there was such a test. Those errors are percentages of the all-electron HSE06 value, and a positive one lies on the side away from zero. With p or d spin, much of r²SCAN's and PBEsol's difference from HSE06 in a is this error in the core's treatment, so b and the atoms' spins compare the functionals more fairly. The field gradients weren't tested in that way. Quadrupole couplings of B, Zn, Ga, Ge and In may be somewhat off. Searching 47 defects again, with three times the random moves, found a state that was over 0.1 eV lower at 5 of their 154 stable charges (3%), all in oxides.", "definitions": "Couplings are for H = S·A·I, with the state's whole spin S, and include the sign of the isotope's magnetic moment. The isotropic part a is the contact term. The axial part b is half of the dipolar principal value of largest size, so an axial tensor has a + 2b along its axis and a − b across it. At g = 2, 28.0 MHz splits a line by 1 mT. Vzz is the electric field gradient's principal value of largest size, and η is |Vxx − Vyy|/|Vzz|. In the methods other than HSE06, b and Vzz are from the principal values whose axes lie nearest to HSE06's. An atom's spin is the net spin, in electrons, of all the space that is nearer to it than to any other atom, so a vacancy's is shared among its neighbours. The parts by angular momentum are those within its PAW sphere, which misses much of a diffuse orbital and can take in some of a neighbour's. Places are in Å from the defect's middle. They and the axes are in the Cartesian frame of the primitive cell below. A small v is a vacancy.", "notes": ["The a of Hg is rough here, as it leaves out the core's polarisation. VASP's term for that is 25% of it in HSE06, 26% of it in DD-PBE0, 32% of it in r²SCAN and 56% of it in PBEsol."], "structure_in_HSE06": {"in_words": "One Hg lies on a 7-fold site of Hf, with 7 O at 2.12 to 2.58 Å.", "atoms_as_element_x_y_z_spin": ["Hg 0.00 0.00 0.00 0.19", "O 1.86 0.99 0.26 0.21", "O 0.73 -0.79 1.93 0.37", "O -0.78 1.40 -1.53 0.09", "O 1.12 -1.79 -0.82 -0.01", "O -1.71 -1.27 0.99 0.09", "O -1.31 1.60 1.23 0.00", "O -1.30 -1.27 -1.83 0.00"]}, "spin_on_all_atoms_by_element": {"HSE06": {"Hf": -0.01, "Hg": 0.19, "O": 0.82}, "DD-PBE0": {"Hf": -0.01, "Hg": 0.2, "O": 0.82}, "r²SCAN": {"Hf": -0.01, "Hg": 0.2, "O": 0.81}, "PBEsol": {"Hf": 0.0, "Hg": 0.2, "O": 0.8}}, "isotopes": {"¹⁹⁹Hg": {"I": "1/2", "γ/2π_MHz/T": 7.712, "natural_abundance_percent": 16.87, "tests_on_radicals": {"with s-like spin": {"all_electron_a_in_HSE06_MHz": 6331, "VASP's_error_percent": {"HSE06": 7, "r²SCAN": 8, "PBEsol": 13}}, "VASP's_error_in_b_in_HSE06_percent": 9}}, "¹⁷O": {"I": "5/2", "γ/2π_MHz/T": -5.774, "Q_barn": -0.0256, "natural_abundance_percent": 0.038, "tests_on_radicals": {"with s-like spin": {"all_electron_a_in_HSE06_MHz": -275, "VASP's_error_percent": {"HSE06": 3, "r²SCAN": 15, "PBEsol": 6}}, "with pure p spin": {"all_electron_a_in_HSE06_MHz": -58.8, "VASP's_error_percent": {"HSE06": 5, "r²SCAN": 69, "PBEsol": 19}}, "VASP's_error_in_b_in_HSE06_percent": 2}}, "¹⁷⁷Hf": {"I": "7/2", "γ/2π_MHz/T": 1.728, "Q_barn": 3.37, "natural_abundance_percent": 18.6, "tests_on_radicals": {"with pure d spin": "none", "with s-like spin": {"all_electron_a_in_HSE06_MHz": 511, "VASP's_error_percent": {"HSE06": 10, "r²SCAN": 10, "PBEsol": 12}}, "VASP's_error_in_b_in_HSE06_percent": -7}}}, "about_the_shells": "No symmetry was imposed on the runs. The approximate point group has those of the crystal's operations that keep the nearby atoms within 0.07 Å (0.2 Å in a flexible network, if its bonds match), and the main spins and their couplings within 15%, in HSE06 or on a mesh if one was run. Spins and tensors are averaged over it, since the supercell and its k-point often have less symmetry than the defect. Where they split like nuclei by more than that, the group found is too low. A shell is the nuclei of one element that lie about as far from the defect's middle and whose principal values match within about 5% of the largest, by symmetry or by chance. Its values are their mean, and its place, neighbours and axis are those of one of them. Only the defect's own atoms, those with the most spin and the most strongly coupled are given, and none that lies nearly as close to the defect's image in the next cell. The values are for one frozen structure, whose spin can be gathered on fewer atoms than ESR finds. A real centre that hops or tunnels between like distortions shows their average, and one on another of the host's sites may differ.", "approximate_point_group": "C1", "shells": [{"nucleus": "¹⁹⁹Hg", "count": 1, "role": "the defect's own", "place_Å": "0.00 0.00 0.00", "from_the_nearest_atom_with_the_most_spin_Å": 2.21, "neighbours": "6 O at 2.12 to 2.40 Å", "spin_on_each_atom": {"HSE06": 0.194, "DD-PBE0": 0.196, "r²SCAN": 0.197, "PBEsol": 0.198}, "spin_in_its_sphere_in_HSE06": {"s": -0.026, "p": -0.013, "d": 0.216}, "isotropic_a_MHz": {"HSE06": -1758, "DD-PBE0": -1645, "r²SCAN": -1304, "PBEsol": -703}, "axial_b_MHz": {"HSE06": -116, "DD-PBE0": -118, "r²SCAN": -117, "PBEsol": -117}, "principal_values_in_HSE06_MHz": [-1991, -1676, -1608], "axis_of_b_in_HSE06": "-0.38 0.72 0.58"}, {"nucleus": "¹⁷O", "count": 1, "role": "the one with the most spin in HSE06", "place_Å": "0.73 -0.79 1.93", "neighbours": "2 Hf at 2.06 to 2.08 Å and 1 Hg at 2.21 Å", "spin_on_each_atom": {"HSE06": 0.371, "DD-PBE0": 0.36, "r²SCAN": 0.311, "PBEsol": 0.276}, "spin_in_its_sphere_in_HSE06": {"s": 0.009, "p": 0.324}, "isotropic_a_MHz": {"HSE06": -51.0, "DD-PBE0": -49.0, "r²SCAN": -62.9, "PBEsol": -34.1}, "core's_part_of_a_in_HSE06_MHz": 52.3, "axial_b_MHz": {"HSE06": -60.8, "DD-PBE0": -59.1, "r²SCAN": -50.8, "PBEsol": -43.3}, "principal_values_in_HSE06_MHz": [-173, 10.8, 8.95], "axis_of_b_in_HSE06": "0.30 -0.32 0.90", "quadrupole_coupling_eQVzz/h_MHz": {"HSE06": -8.03, "DD-PBE0": -7.81, "r²SCAN": -6.64, "PBEsol": -6.0}, "η_in_HSE06": 0.39}, {"nucleus": "¹⁷O", "count": 1, "place_Å": "1.86 0.99 0.26", "from_the_nearest_atom_with_the_most_spin_Å": 2.69, "neighbours": "2 Hf at 2.01 to 2.07 Å and 1 Hg at 2.12 Å", "spin_on_each_atom": {"HSE06": 0.207, "DD-PBE0": 0.206, "r²SCAN": 0.201, "PBEsol": 0.188}, "spin_in_its_sphere_in_HSE06": {"s": 0.008, "p": 0.187}, "isotropic_a_MHz": {"HSE06": -51.8, "DD-PBE0": -49.7, "r²SCAN": -57.7, "PBEsol": -38.1}, "core's_part_of_a_in_HSE06_MHz": 30.1, "axial_b_MHz": {"HSE06": -35.3, "DD-PBE0": -35.0, "r²SCAN": -33.9, "PBEsol": -30.4}, "principal_values_in_HSE06_MHz": [-122, -17.0, -16.0], "axis_of_b_in_HSE06": "0.91 0.38 0.14", "quadrupole_coupling_eQVzz/h_MHz": {"HSE06": -5.77, "DD-PBE0": -5.73, "r²SCAN": -5.43, "PBEsol": -5.21}, "η_in_HSE06": 0.22}, {"nucleus": "¹⁷O", "count": 1, "place_Å": "-0.78 1.40 -1.53", "from_the_nearest_atom_with_the_most_spin_Å": 4.36, "neighbours": "3 Hf at 2.14 to 2.21 Å and 1 Hg at 2.21 Å", "spin_on_each_atom": {"HSE06": 0.089, "DD-PBE0": 0.091, "r²SCAN": 0.106, "PBEsol": 0.109}, "spin_in_its_sphere_in_HSE06": {"s": 0.004, "p": 0.079}, "isotropic_a_MHz": {"HSE06": -28.1, "DD-PBE0": -27.6, "r²SCAN": -33.8, "PBEsol": -24.1}, "core's_part_of_a_in_HSE06_MHz": 12.8, "axial_b_MHz": {"HSE06": -15.2, "DD-PBE0": -15.6, "r²SCAN": -17.8, "PBEsol": -17.5}, "principal_values_in_HSE06_MHz": [-58.5, -13.0, -12.8], "axis_of_b_in_HSE06": "-0.47 0.65 -0.60", "quadrupole_coupling_eQVzz/h_MHz": {"HSE06": -3.09, "DD-PBE0": -3.14, "r²SCAN": -3.36, "PBEsol": -3.53}, "η_in_HSE06": 0.06}, {"nucleus": "¹⁷O", "count": 1, "place_Å": "-1.71 -1.27 0.99", "from_the_nearest_atom_with_the_most_spin_Å": 2.66, "neighbours": "3 Hf at 2.13 to 2.20 Å and 1 Hg at 2.36 Å", "spin_on_each_atom": {"HSE06": 0.086, "DD-PBE0": 0.087, "r²SCAN": 0.089, "PBEsol": 0.09}, "spin_in_its_sphere_in_HSE06": {"s": 0.003, "p": 0.077}, "isotropic_a_MHz": {"HSE06": -19.5, "DD-PBE0": -18.7, "r²SCAN": -21.8, "PBEsol": -14.2}, "core's_part_of_a_in_HSE06_MHz": 12.5, "axial_b_MHz": {"HSE06": -14.8, "DD-PBE0": -14.8, "r²SCAN": -14.7, "PBEsol": -14.1}, "principal_values_in_HSE06_MHz": [-49.1, -4.85, -4.52], "axis_of_b_in_HSE06": "0.79 0.46 -0.40", "quadrupole_coupling_eQVzz/h_MHz": {"HSE06": -1.99, "DD-PBE0": -2.01, "r²SCAN": -2.05, "PBEsol": -2.08}, "η_in_HSE06": 0.28}, {"nucleus": "¹⁷⁷Hf", "count": 1, "place_Å": "2.87 2.53 -0.53", "from_the_nearest_atom_with_the_most_spin_Å": 4.65, "neighbours": "7 O at 2.01 to 2.32 Å", "spin_on_each_atom": {"HSE06": 0.002, "DD-PBE0": 0.003, "r²SCAN": 0.002, "PBEsol": 0.004}, "spin_in_its_sphere_in_HSE06": {"p": 0.001, "d": 0.002}, "isotropic_a_MHz": {"HSE06": 13.4, "DD-PBE0": 13.5, "r²SCAN": 12.3, "PBEsol": 12.4}, "axial_b_MHz": {"HSE06": 2.54, "DD-PBE0": 2.52, "r²SCAN": 2.31, "PBEsol": 2.31}, "principal_values_in_HSE06_MHz": [18.4, 11.0, 10.7], "axis_of_b_in_HSE06": "0.56 0.74 -0.37"}, {"nucleus": "¹⁷⁷Hf", "count": 1, "place_Å": "2.46 0.35 2.13", "from_the_nearest_atom_with_the_most_spin_Å": 2.08, "neighbours": "7 O at 2.05 to 2.26 Å", "spin_on_each_atom": {"HSE06": -0.005, "DD-PBE0": -0.004, "r²SCAN": -0.004, "PBEsol": -0.001}, "spin_in_its_sphere_in_HSE06": {"d": -0.005}, "isotropic_a_MHz": {"HSE06": -15.6, "DD-PBE0": -15.0, "r²SCAN": -14.6, "PBEsol": -12.0}, "axial_b_MHz": {"HSE06": 1.26, "DD-PBE0": 1.25, "r²SCAN": 1.15, "PBEsol": 1.12}, "principal_values_in_HSE06_MHz": [-17.1, -16.6, -13.1], "axis_of_b_in_HSE06": "-0.29 -0.59 0.76"}, {"nucleus": "¹⁷O", "count": 1, "place_Å": "0.24 -1.61 4.42", "from_the_nearest_atom_with_the_most_spin_Å": 2.67, "neighbours": "3 Hf at 2.05 to 2.14 Å", "spin_on_each_atom": {"HSE06": 0.027, "DD-PBE0": 0.027, "r²SCAN": 0.031, "PBEsol": 0.034}, "spin_in_its_sphere_in_HSE06": {"s": 0.001, "p": 0.024}, "isotropic_a_MHz": {"HSE06": -4.07, "DD-PBE0": -3.85, "r²SCAN": -5.43, "PBEsol": -2.57}, "core's_part_of_a_in_HSE06_MHz": 3.95, "axial_b_MHz": {"HSE06": -4.76, "DD-PBE0": -4.74, "r²SCAN": -5.29, "PBEsol": -5.35}, "principal_values_in_HSE06_MHz": [-13.6, 0.79, 0.58], "axis_of_b_in_HSE06": "-0.41 -0.52 0.75", "quadrupole_coupling_eQVzz/h_MHz": {"HSE06": -0.59, "DD-PBE0": -0.57, "r²SCAN": -0.45, "PBEsol": -0.42}, "η_in_HSE06": 0.89}], "agreement_between_methods": {"about": "Each is against HSE06. The overlap is 1 − Σ|s − s′|/Σ(|s| + |s′|) over all atoms, and is 1 where their spins are the same. The counts and the mean are over the shells above that have a principal value of 5 MHz or more in HSE06, and the mean is of the changes' sizes, in the principal value whose axis lies nearest to that of HSE06's largest. DD-PBE0 has nearly HSE06's share of exact exchange in this host, so their agreement is little test.", "DD-PBE0": {"overlap_of_the_atoms'_spins": 0.99, "shells_with_the_same_sign_of_a": "8 of 8", "same_strongest_shell": true, "mean_change_in_the_largest_principal_value_percent": 2}, "r²SCAN": {"overlap_of_the_atoms'_spins": 0.94, "shells_with_the_same_sign_of_a": "8 of 8", "same_strongest_shell": true, "mean_change_in_the_largest_principal_value_percent": 11}, "PBEsol": {"overlap_of_the_atoms'_spins": 0.89, "shells_with_the_same_sign_of_a": "8 of 8", "same_strongest_shell": true, "mean_change_in_the_largest_principal_value_percent": 19}}, "host_crystal": {"space_group": "P2_1/c", "primitive_cell_Å": ["5.1136 0.0000 -0.0068", "0.0000 5.1816 0.0000", "-0.8647 0.0000 5.2237"], "supercell_matrix": [[-1, 2, -1], [1, 2, 1], [2, -1, -1]], "nearest_image_Å": 12.4}, "run_times": ["a rough start in PBEsol or PBEsol+U, an HSE06 relaxation, and the couplings in HSE06 and then in the three other methods, in VASP (144 atoms): 8,374 s on 16 vCPUs (AMD EPYC)."]}